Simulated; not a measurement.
{"series": "Capture at the levels of Pt_i in β-Si₃N₄", "what_changes": "the charge", "about": "These values are gathered from the members' own records, and the series may have further members that aren't given here. A pair of members is compared in the methods that have both. The methods disagree on it if two put it in opposite orders, each by more than any stated margin, and it's otherwise too close to tell if one is within that margin. Signs are counted likewise. A percentage is null where the mean size is within the margin. Agreement between methods doesn't show that they're right.", "quantities": [{"quantity": "the level above the valence band, in eV", "methods_and_checks": ["DFT, in supercells of 120 to 224 sites, with the screened hybrid HSE06, r²SCAN with 1/ε∞ of exact exchange (DD-r²SCAN), the middle-range hybrid HISS and plain r²SCAN. Each has its own band edges and its own curves, along the line between the two charges' minima. A small v is a vacancy. HSE06's levels passed their lab check, missing 55 measured ones, mostly in Si, Ge and GaN, by 0.13 eV on average (10% of the gap), while HISS's and r²SCAN's failed it. HSE06's differences within a host missed by 0.14 eV, nearly their own mean size, its only three in oxides were about 0.4 eV too shallow, and no gate oxide or silicon nitride was checked."], "members": [{"member": "(+2/+1)", "note": "Its own record has further notes.", "HSE06": 0.93, "DD-r²SCAN": 1.28, "HISS": 1.32, "r²SCAN": 0.34}, {"member": "(+1/0)", "note": "Its own record has further notes.", "HSE06": 1.85, "DD-r²SCAN": 2.5, "HISS": 2.54, "r²SCAN": 1.22}, {"member": "(0/-1)", "note": "-1 is never the stable charge.", "HSE06": 4.23, "DD-r²SCAN": 4.81, "HISS": 4.97, "r²SCAN": 3.37}, {"member": "(-1/-2)", "note": "-1 is never the stable charge.", "HSE06": 4.04, "DD-r²SCAN": 4.69, "HISS": 4.77, "r²SCAN": 3.26}], "agreement": {"margin": 0.03, "all methods": {"on_each_member's_sign": {"agree": 4, "disagree": 0}, "on_each_pair's_order": {"agree": 6, "disagree": 0}}, "DD-r²SCAN against HSE06": {"on_each_member's_sign": {"agree": 4, "disagree": 0}, "on_each_pair's_order": {"agree": 6, "disagree": 0}, "mean_difference": 0.557, "mean_absolute_difference_as_percent_of_the_mean_size": 20.2, "mean_absolute_difference_in_changes_between_members_as_percent_of_their_mean_size": 8.0}, "HISS against HSE06": {"on_each_member's_sign": {"agree": 4, "disagree": 0}, "on_each_pair's_order": {"agree": 6, "disagree": 0}, "mean_difference": 0.637, "mean_absolute_difference_as_percent_of_the_mean_size": 23.1, "mean_absolute_difference_in_changes_between_members_as_percent_of_their_mean_size": 9.0}, "r²SCAN against HSE06": {"on_each_member's_sign": {"agree": 4, "disagree": 0}, "on_each_pair's_order": {"agree": 6, "disagree": 0}, "mean_difference": -0.715, "mean_absolute_difference_as_percent_of_the_mean_size": 25.9, "mean_absolute_difference_in_changes_between_members_as_percent_of_their_mean_size": 7.9}}}, {"quantity": "the mean of the two charges' relaxation energies, in eV", "methods_and_checks": ["DFT, in supercells of 120 to 224 sites, with the screened hybrid HSE06, r²SCAN with 1/ε∞ of exact exchange (DD-r²SCAN), the middle-range hybrid HISS and plain r²SCAN. Each has its own band edges and its own curves, along the line between the two charges' minima. A small v is a vacancy. These missed their lab check: 20 in HSE06, mostly in GaN, were too large by 0.17 eV on average (53% of their mean), as an offset and not a factor, though changes within a host were good to 28%."], "members": [{"member": "(+2/+1)", "note": "Its own record has further notes.", "HSE06": 1.03, "DD-r²SCAN": 1.07, "HISS": 1.14, "r²SCAN": 0.9}, {"member": "(+1/0)", "note": "Its own record has further notes.", "HSE06": 1.25, "DD-r²SCAN": 1.28, "HISS": 1.29, "r²SCAN": 1.19}, {"member": "(0/-1)", "note": "-1 is never the stable charge.", "HSE06": 1.07, "DD-r²SCAN": 1.09, "HISS": 1.11, "r²SCAN": 1.04}, {"member": "(-1/-2)", "note": "-1 is never the stable charge.", "HSE06": 0.89, "DD-r²SCAN": 0.94, "HISS": 0.97, "r²SCAN": 0.85}], "agreement": {"margin": 0.03, "all methods": {"on_each_member's_sign": {"agree": 4, "disagree": 0}, "on_each_pair's_order": {"agree": 5, "disagree": 0}}, "DD-r²SCAN against HSE06": {"on_each_member's_sign": {"agree": 4, "disagree": 0}, "on_each_pair's_order": {"agree": 5, "disagree": 0}, "mean_difference": 0.035, "mean_absolute_difference_as_percent_of_the_mean_size": 3.3, "mean_absolute_difference_in_changes_between_members_as_percent_of_their_mean_size": 8.9}, "HISS against HSE06": {"on_each_member's_sign": {"agree": 4, "disagree": 0}, "on_each_pair's_order": {"agree": 5, "disagree": 0}, "mean_difference": 0.0675, "mean_absolute_difference_as_percent_of_the_mean_size": 6.4, "mean_absolute_difference_in_changes_between_members_as_percent_of_their_mean_size": 22.3}, "r²SCAN against HSE06": {"on_each_member's_sign": {"agree": 4, "disagree": 0}, "on_each_pair's_order": {"agree": 6, "disagree": 0}, "mean_difference": -0.065, "mean_absolute_difference_as_percent_of_the_mean_size": 6.1, "mean_absolute_difference_in_changes_between_members_as_percent_of_their_mean_size": 28.6}}}, {"quantity": "the classical barrier to capturing an electron, in eV, where the level is in the gap and the curves give one under 2.5", "methods_and_checks": ["DFT, in supercells of 120 to 224 sites, with the screened hybrid HSE06, r²SCAN with 1/ε∞ of exact exchange (DD-r²SCAN), the middle-range hybrid HISS and plain r²SCAN. Each has its own band edges and its own curves, along the line between the two charges' minima. A small v is a vacancy. These missed their lab check: half of 16 in HSE06 were 0.12 to 2.3 eV where the measured activation energy is under 0.09, so a high one doesn't show that the real capture is slow."], "members": [{"member": "(+2/+1)", "note": "Its own record has further notes. HSE06's is over 2.5."}, {"member": "(+1/0)", "note": "Its own record has further notes. HSE06's is not found, as the level stops moving."}, {"member": "(0/-1)", "note": "-1 is never the stable charge. DD-r²SCAN's rests on an extended curve.", "HSE06": 0.05, "HISS": 0.07, "r²SCAN": 0.08}, {"member": "(-1/-2)", "note": "-1 is never the stable charge."}]}, {"quantity": "the classical barrier to capturing a hole, in eV, where the level is in the gap and the curves give one under 2.5", "methods_and_checks": ["DFT, in supercells of 120 to 224 sites, with the screened hybrid HSE06, r²SCAN with 1/ε∞ of exact exchange (DD-r²SCAN), the middle-range hybrid HISS and plain r²SCAN. Each has its own band edges and its own curves, along the line between the two charges' minima. A small v is a vacancy. These missed their lab check: half of 16 in HSE06 were 0.12 to 2.3 eV where the measured activation energy is under 0.09, so a high one doesn't show that the real capture is slow."], "members": [{"member": "(+2/+1)", "note": "Its own record has further notes.", "HSE06": 0.0, "DD-r²SCAN": 0.02, "HISS": 0.01, "r²SCAN": 0.09}, {"member": "(+1/0)", "note": "Its own record has further notes. HSE06's, DD-r²SCAN's, HISS's and r²SCAN's rest on an extended curve.", "r²SCAN": 0.01}, {"member": "(0/-1)", "note": "-1 is never the stable charge. HSE06's is over 2.5."}, {"member": "(-1/-2)", "note": "-1 is never the stable charge. HSE06's is over 2.5."}]}]}